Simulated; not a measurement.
{"formula": "Ag2FeSnS4", "space_group": "I-42m", "property": "lattice thermal conductivity", "of": {"temperature_K": 600}, "method": {"name": "the phonons' Boltzmann equation with three-phonon, four-phonon and isotope scattering but none by spins, and wave-like tunnelling between branches, on forces from r²SCAN", "program": "The DFT code, phono3py 4.13 and FourPhonon 1.3, with our own scripts for the force constants", "known_error": "In our tests near 300 K, some in PBEsol, crystals that were too anharmonic for this method or had imaginary modes came out at 0.3 to 4 times the measured value."}, "notes": ["Wavevectors q are in the reciprocal axes of the conventional cell.", "The values leave out spin–orbit coupling.", "The remaining notes are on the crystal's structure and ground state.", "r²SCAN can choose the wrong magnetic order, or give one to a crystal that really has none."], "caution": "Some of these results are doubtful; see the notes after them.", "structure": {"cell": {"a": 5.542, "c": 11.906}, "sites": [["Ag", "4d", 0, 0.5, 0.25], ["Fe", "2a", 0, 0, 0], ["Sn", "2b", 0, 0, 0.5], ["S", "8i", 0.2407, 0.2407, 0.1139]], "relaxed_in": "r²SCAN", "starting_structure": "a calculated one from the Materials Project"}, "values": {"conductivity_W_per_m_K": null}, "ground_state": {"method": "r²SCAN", "program": "dft", "energy_above_hull_meV_per_atom": 26, "magnetic_order": "antiferromagnetic"}, "notes_on_the_results": {"notes": ["The conductivity isn't settled, since in displacements as large as thermal motion's at 600 K the cubic forces are 32.5% of the harmonic ones, and we trust force constants of the lattice at rest only up to 30%. The fitted force constants give no imaginary phonon.", "Its phonons' widths are on average 9.9% of their frequencies, where we trust this perturbation theory only up to 8%. Without four-phonon scattering, whose calculated rates are unsure once they are so high, the mean width would be 5.6%. The solution itself came to 0.66 W/(m K), as a mean over directions. That and the figures below may be far off, and count as no values. In our tests, crystals that were too anharmonic mostly came out at 0.4 to 0.9 times their measured conductivities, but CuI at 4 times. The force constants were fitted to the forces in 68 randomly displaced supercells, with Born charges found by perturbation theory with PBEsol+U, on the crystal as relaxed in that, with a U of 3.5 eV on Fe.", "By direction, the solution came to 0.74 W/(m K) in the plane of a and b, and 0.49 along c.", "The forces are those of the antiferromagnetic state that was calculated, at 0 K. Its spins then have less symmetry than the crystal, so the fit averages the force constants over their domains, and misses the harmonic forces by 1.1%. Heat that the spins carry is left out, and so is their scattering of phonons. That scattering would lower the lattice's part, above all where the spins are disordered. In our test at 300 K, MnF₂, MnO and MnTe, and NiO and Fe₂O₃ with a U, came out at 0.7 to 1.4 times their measured conductivities, but Cr₂O₃ at 3.4 times.", "The heat capacity is 1.78 MJ/(m³ K). In displacements as large as classical thermal motion's, the cubic forces are 33% of the harmonic ones. The strongest bonds set that figure, which says little of a loosely held atom. Over all the modes, most of which carry little heat, the phonons' widths are on average 9.9% of their frequencies, and would be 5.6% without four-phonon scattering. Four-phonon collisions make 44% of the scattering of those that carry the heat.", "Half of the heat is carried by phonons below 31 cm⁻¹, and nine tenths below 126, in a spectrum that reaches 342 and whose widest gap runs from 163 to 194. Half is carried by free paths of over 6.4 nm, in modes that hold 0.73% of the heat capacity. Half is carried by phonons that are faster than 1.8 km/s, and half by those that live longer than 3.1 ps. These medians follow whichever modes still carry the heat, so more scattering can raise them.", "By frequency, in steps of 25 cm⁻¹ from zero, the shares of the heat are 43, 21, 14, 10, 2, 2, 1, 0 and 2%, with 5% above 225. By branch, counted from the lowest at each wavevector, the first 6 carry 25, 21, 17, 2, 2 and 2%, and the other 18 together 32%.", "These are the 8 modes with the largest shares of the heat on this mesh of 1,210 wavevectors, each with its number of equivalent wavevectors, its frequency, speed and lifetime, and their joint share: branch 1 at q = (1/11, 0, 0), ×4, 11 cm⁻¹, 2.1 km/s, 65 ps, 8.2%; branch 3 at q = (1/11, 0, 0), ×4, 21 cm⁻¹, 3.6 km/s, 10 ps, 3.8%; branch 3 at q = (1/11, 0, 1/5), ×8, 31 cm⁻¹, 3.6 km/s, 5.0 ps, 3.2%; branch 3 at q = (0, 0, 1/5), ×2, 23 cm⁻¹, 4.0 km/s, 13 ps, 3.1%; branch 1 at q = (1/11, 0, 1/5), ×8, 12 cm⁻¹, 1.4 km/s, 26 ps, 2.7%; branch 2 at q = (1/11, 1/11, 0), ×4, 18 cm⁻¹, 2.2 km/s, 23 ps, 2.7%; branch 2 at q = (1/11, 0, 0), ×4, 13 cm⁻¹, 2.0 km/s, 24 ps, 2.6%; branch 2 at q = (1/11, 0, 1/5), ×8, 18 cm⁻¹, 2.0 km/s, 14 ps, 2.6%. The modes nearest Γ also stand for the longer waves that the mesh misses, so their shares, and those of the lowest frequencies, depend on the mesh. The four-phonon rates are sampled at random, so the lifetime and share of a mode that is scattered mostly that way can be far off.", "It would be 72% higher without four-phonon scattering, the same with one isotope of each element, and the same by relaxation times. Tunnelling between modes gives 27% of it, or 0.18 W/(m K), which is left out of the shares of the heat above. Our own correction for the longest sound waves, which phono3py's mesh samples poorly, gives 11% of the conductivity. In grains of 100 nm, whose walls scatter every phonon, it is 0.57 W/(m K), or 86% as much. Of the heat in those grains, tunnelling aside, half is carried below 40 cm⁻¹ and nine tenths below 148, and the lowest three branches carry 55%. With the bulk crystal's tunnelling, the conductivity within such a grain is 0.65 W/(m K) along a, 0.65 along b and 0.41 along c. Tunnelling isn't calculated again for the mean values without four-phonon scattering, with one isotope of each element and in grains, but is held at 0.18 W/(m K).", "By the fitted force constants, the lowest optical mode at Γ is 53 cm⁻¹, moving the atoms mostly perpendicular to c, with 48% of its kinetic energy on Ag, 27% on Sn, 13% on S and 11% on Fe; and the lowest mode of the waves that double the cell, at q = (1/2, 0, 1/2), is 31 cm⁻¹, moving the atoms mostly perpendicular to c, with 78% of its kinetic energy on Ag and 14% on S. Under 40 cm⁻¹ the fit can be off by tens of cm⁻¹, and can hide a weak instability.", "At 600 K its phonons are strongly damped. Heat then also shifts their frequencies, which is left out, and can change the value by a third or more.", "A separate calculation of its harmonic spectrum, by frozen waves, found no imaginary mode at its own wavevectors.", "The remaining notes are on the crystal's structure and ground state.", "Without a U, the gap in r²SCAN of a compound with moments on an open d shell can be several times too narrow."]}, "run_times": {"this_property": ["Drawing of randomly displaced supercells: 1 s on 4 vCPUs (AMD EPYC).", "r²SCAN single point, 72 runs (spin-polarised): from 22 s (48 atoms, 6 k-points) to 3.4 min (64 atoms, 2×2×2 k-mesh) on 16 vCPUs, summing to 78 min.", "PBEsol+U single point, 4 runs (16 atoms, spin-polarised): from 12 s (24 k-points, light settings) to 20 s (30 k-points) on 4 vCPUs (AMD EPYC), summing to 66 s.", "PBEsol+U single point, 2 runs (16 atoms, spin-polarised): 22 s (120 k-points) and 25 s (160 k-points) on 16 vCPUs (AMD EPYC).", "PBEsol+U search for the lowest filling of the orbitals, 2 runs (16 atoms, spin-polarised, light settings): 11 s (15 k-points) and 12 s (12 k-points) on 4 vCPUs (AMD EPYC).", "PBEsol+U relaxation (16 atoms, 64 k-points, spin-polarised, 6 steps): 25 s on 16 vCPUs (AMD EPYC).", "PBEsol+U single point with band energies, 2 runs (16 atoms, 120 k-points, spin-polarised): 14 s (bands at 5 k-points) and 54 s (bands at 140 k-points) on 16 vCPUs (AMD EPYC).", "PBEsol+U DFPT permittivity and Born charges with their ground state (16 atoms, 120 k-points, 672-point k-mesh for the field's response in a reduced basis, spin-polarised): 24 min on 32 vCPUs (Intel Xeon).", "phono3py and FourPhonon, phonon Boltzmann transport with three-phonon scattering and randomly sampled four-phonon processes, after a fit of force constants to given forces (8 atoms, 1,210 three-phonon q-points): 2.6 min on 16 vCPUs (AMD EPYC).", "Together these used 35 vCPU-hours."]}}